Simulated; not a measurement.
{"formula": "BaYMn2O5", "space_group": "P4/nmm", "property": "Bader charges", "method": {"name": "r²SCAN+U (U = 1.7 eV on Mn), with Bader's analysis of the density", "program": "our DFT code", "known_error": "In our tests on over 100 crystals, our DFT code's and VASP's mean charges of an element differed by 0.01 e in the median, and by about 0.3 e at most, in perchlorates, where our DFT code's match a calculation with all the electrons."}, "notes": ["Sites are numbered by element in the order of the structure's list, and are given only where an element's atoms differ by 0.05 e or more.", "A Bader charge is not an oxidation state: in a salt it's usually smaller, and in an alloy it also counts how the atoms share the space.", "Our own script averages the atoms' charges, and gives any maximum of the density on a bond between two like atoms of a non-metal or metalloid to those atoms.", "Electrons between the atoms, as in an electride, count as an atom's unless the density has a maximum there.", "The remaining notes are on the crystal's structure and ground state.", "r²SCAN+U can choose the wrong magnetic order, or give one to a crystal that really has none."], "caution": "The crystal's structure or ground state is in some doubt; see the notes after the results.", "values": {"mean_charges_e": {"Ba": 1.56, "Y": 2.24, "Mn": 1.58, "O": -1.39}, "charges_of_unlike_sites_e": {"Mn1": 1.5, "Mn2": 1.67}, "mean_basin_volumes_Å3": {"Ba": 22.3, "Y": 12.1, "Mn": 9.4, "O": 12.9}}, "structure": {"origin_choice": 2, "cell": {"a": 5.564, "c": 7.611}, "sites": [["Ba", "2a", 0.75, 0.25, 0], ["Y", "2b", 0.75, 0.25, 0.5], ["Mn", "2c", 0.25, 0.25, 0.2604], ["Mn", "2c", 0.25, 0.25, 0.7253], ["O", "2c", 0.25, 0.25, 0.9952], ["O", "8j", 0.0063, 0.0063, 0.6841]], "relaxed_in": "r²SCAN+U (U = 1.7 eV on Mn)", "starting_structure": "a measured one from the Crystallography Open Database"}, "ground_state": {"method": "r²SCAN+U", "program": "our DFT code", "energy_above_hull_meV_per_atom": 0, "magnetic_order": "antiferromagnetic", "kind_of_order_is_decided_in_this_method": false}, "notes_on_the_results": {"notes": ["The remaining notes are on the crystal's structure and ground state.", "The Mn ions lie on a symmetry axis and, by a rough count from the net moment, may have their d level partly filled, and no run started from a Jahn–Teller distortion that alternates from ion to ion. So r²SCAN+U could have missed a gap that needs such a distortion, or an order of the orbitals or charges.", "The crystal comes out as a metal with its U, which suits insulators: a U favours moments, and an order of charges or orbitals that would open a gap can be missed."]}, "run_times": {"this_property": ["Our DFT code, r²SCAN+U single point with Bader charges (18 atoms, 392 k-points, spin-polarised): 41 s on 16 vCPUs (AMD EPYC)."]}}